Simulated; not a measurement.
{"series": "Loss of SiMe3 from M(SiMe3)4 as a radical, in the gas", "what_changes": "the central atom, M", "about": "These values are gathered from the members' own records, and the series may have further members that aren't given here. A pair of members is compared in the methods that have both. The methods disagree on it if two put it in opposite orders, each by more than any stated margin, and it's otherwise too close to tell if one is within that margin. Signs are counted likewise. A percentage is null where the mean size is within the margin. Agreement between methods doesn't show that they're right.", "quantities": [{"quantity": "the reaction's enthalpy at 298 K, in kJ/mol", "methods_and_checks": [{"for": ["Ti(SiMe3)4", "Zr(SiMe3)4", "Hf(SiMe3)4", "V(SiMe3)4"], "about": "Single points, in Gaussian bases, on PBE0-D3(BJ) structures, with shared vibrational and spin–orbit terms. CCSD(T) is in a triple-zeta basis, with MP2's correction to quadruple zeta. A member may never have been made. The check that follows covers only the members that are marked as within it. On 30 measured transition metals' bond enthalpies (nearly all to F, Cl or methyl, and none of them to Zr or Hf), ωB97M-V is off by a mean of 18 kJ/mol (4.8%), and passes the marks that were set beforehand."}, {"for": ["Si(SiMe3)4", "Ge(SiMe3)4", "Sn(SiMe3)4"], "about": "Single points, in Gaussian bases, on PBE0-D3(BJ) structures, with shared vibrational and spin–orbit terms. CCSD(T) is in a triple-zeta basis, with MP2's correction to quadruple zeta. A member may never have been made. The check that follows covers only the members that are marked as within it. On 36 measured main-group bond enthalpies (nearly all to H, halogens or alkyls, and none of them to Ga or In), ωB97M-V is off by a mean of 10 kJ/mol (3.1%), and passes the marks that were set beforehand."}], "members": [{"member": "Ti(SiMe3)4", "ωB97M-V": 197.3, "PBE0-D3(BJ)": 193.1, "r²SCAN-D4": 188.4, "ωB97M(2)": 219.5}, {"member": "Zr(SiMe3)4", "ωB97M-V": 235.1, "PBE0-D3(BJ)": 232.1, "r²SCAN-D4": 219.7, "ωB97M(2)": 238.3}, {"member": "Hf(SiMe3)4", "ωB97M-V": 261.9, "PBE0-D3(BJ)": 253.2, "r²SCAN-D4": 240.7, "ωB97M(2)": 264.7}, {"member": "V(SiMe3)4", "ωB97M-V": 164.6, "PBE0-D3(BJ)": 159.1, "r²SCAN-D4": 164.8, "ωB97M(2)": 185.0}, {"member": "Si(SiMe3)4", "note": "It's within the check.", "ωB97M-V": 333.3, "PBE0-D3(BJ)": 316.0, "r²SCAN-D4": 297.6, "ωB97M(2)": 329.2}, {"member": "Ge(SiMe3)4", "note": "It's within the check.", "ωB97M-V": 316.4, "PBE0-D3(BJ)": 304.6, "r²SCAN-D4": 287.2, "ωB97M(2)": 317.8}, {"member": "Sn(SiMe3)4", "note": "It's within the check.", "ωB97M-V": 287.8, "PBE0-D3(BJ)": 276.2, "r²SCAN-D4": 257.7, "ωB97M(2)": 288.8}], "agreement": {"margin": 4.0, "all methods": {"on_each_member's_sign": {"agree": 7, "disagree": 0}, "on_each_pair's_order": {"agree": 21, "disagree": 0}}, "PBE0-D3(BJ) against ωB97M-V": {"on_each_member's_sign": {"agree": 7, "disagree": 0}, "on_each_pair's_order": {"agree": 21, "disagree": 0}, "mean_difference": -8.87, "mean_absolute_difference_as_percent_of_the_mean_size": 3.5, "mean_absolute_difference_in_changes_between_members_as_percent_of_their_mean_size": 8.1}, "r²SCAN-D4 against ωB97M-V": {"on_each_member's_sign": {"agree": 7, "disagree": 0}, "on_each_pair's_order": {"agree": 21, "disagree": 0}, "mean_difference": -20.0, "mean_absolute_difference_as_percent_of_the_mean_size": 7.8, "mean_absolute_difference_in_changes_between_members_as_percent_of_their_mean_size": 20.6}, "ωB97M(2) against ωB97M-V": {"on_each_member's_sign": {"agree": 7, "disagree": 0}, "on_each_pair's_order": {"agree": 21, "disagree": 0}, "mean_difference": 6.7, "mean_absolute_difference_as_percent_of_the_mean_size": 3.1, "mean_absolute_difference_in_changes_between_members_as_percent_of_their_mean_size": 15.0}}}, {"quantity": "the length of the bond that breaks, in Å", "methods_and_checks": ["Relaxed in PBE0-D3(BJ), in the DFT code. On 33 measured gas-phase bond lengths, PBE0-D3(BJ) is off by a mean of 0.009 Å (0.5%), and passes the marks that were set beforehand."], "members": [{"member": "Ti(SiMe3)4", "PBE0-D3(BJ)": 2.682}, {"member": "Zr(SiMe3)4", "PBE0-D3(BJ)": 2.752}, {"member": "Hf(SiMe3)4", "PBE0-D3(BJ)": 2.742}, {"member": "V(SiMe3)4", "PBE0-D3(BJ)": 2.546}, {"member": "Si(SiMe3)4", "PBE0-D3(BJ)": 2.345}, {"member": "Ge(SiMe3)4", "PBE0-D3(BJ)": 2.376}, {"member": "Sn(SiMe3)4", "PBE0-D3(BJ)": 2.567}]}]}